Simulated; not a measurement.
{"formula": "FrGdPo2", "space_group": "R-3m", "property": "orbital make-up of the electronic states", "method": {"name": "r²SCAN+rVV10, with Löwdin's projections of the states", "program": "our DFT code", "known_error": "In our tests on 61 crystals, our DFT code and VASP agreed within 0.05 eV on a centre and 1 point on a share nine times in ten, but another choice of orbitals often changes a share by 10 to 60% of itself, and typically moves a centre by 0.1 eV, or by 0.3 for an early metal's d and 0.7 for a metal's p."}, "notes": ["Our DFT code projects the states on free atoms' orbitals, made orthogonal by Löwdin's method, and our own script averages over energy, so counts and shares are approximate.", "A shell's centre is the mean energy of the middle 80% of its filled states, over all its element's atoms, and its marks are the means around their 10% and 90% points. Its count includes its share of the bonds, so a formally empty shell has one too.", "r²SCAN puts Gd's filled 4f states about 3 eV too high, and its empty ones too low.", "Energies are from the valence-band top, and states are counted down to −12 eV, or −17 for Gd 5d and Po 6p. A shell may have gaps between its marks, so its centre is a mean and needn't be a level. Weight in a distant band can pull a mark far out, and the centre too.", "The shares of the highest filled and the lowest empty state are means over any states that are degenerate with them. Those within 0.3 eV can differ, since a flatter band nearby can outweigh that state.", "The rest of the states lies in shells that aren't named, such as most elements' outer s, or in no orbital, as between the atoms. Most metals' empty p shells aren't projected on, so their neighbours' counts and shares take in part of that weight.", "The d shell of Gd is wide enough to take in part of the neighbours' states, so its weight in the filled states can be too high.", "These states are calculated without spin–orbit coupling, which would split Gd 4f and Po 6p, and could mix or swap the make-up of the band edges.", "The remaining notes are on the crystal's structure and ground state.", "Nearly all the compounds of Fr and Po from which the hull is built are copies of like elements' compounds, so a missing competing phase is likelier than usual.", "Without spin–orbit coupling, the gap in r²SCAN+rVV10 of a compound of Pb, Bi or Po can be far wider than the real one, as it is in PbTe and Bi₂Te₃.", "With spin–orbit coupling a gap in r²SCAN+rVV10 is usually too narrow, so it needn't be nearer the real one than the gap without.", "r²SCAN+rVV10 can choose the wrong magnetic order, or give one to a crystal that really has none."], "values": {"filled_shells": {"Gd 5d": {"electrons_per_atom": 1.8, "centre_eV": -2.05, "lower_mark_eV": -8.6, "upper_mark_eV": -1.0}, "Gd 4f": {"electrons_per_atom": 7.1, "centre_eV": -5.41, "lower_mark_eV": -5.4, "upper_mark_eV": -5.4}, "Po 6p": {"electrons_per_atom": 4.8, "centre_eV": -1.59, "lower_mark_eV": -2.8, "upper_mark_eV": -0.7}}, "shares_within_0.3_eV_of_the_valence_band_top_percent": {"Po 6p": 89, "Gd 4f": 5, "Gd 5d": 4, "the rest": 2}, "shares_within_0.3_eV_of_the_conduction_band_bottom_percent": {"Gd 4f": 80, "Gd 5d": 14, "Po 6p": 1, "the rest": 5}, "shares_of_the_highest_filled_state_percent": {"Po 6p": 92, "Gd 4f": 6, "the rest": 1}, "shares_of_the_lowest_empty_state_percent": {"Gd 5d": 72, "Po 6p": 3, "the rest": 25}}, "structure": {"cell": {"a": 4.643, "c": 27.634}, "sites": [["Fr", "3a", 0, 0, 0], ["Gd", "3b", 0, 0, 0.5], ["Po", "6c", 0, 0, 0.2305]], "relaxed_in": "r²SCAN+rVV10", "starting_structure": "a guess, made by putting other elements into another crystal's structure, with its cell estimated from like compounds, by learned potentials and a fit to DFT's volumes"}, "ground_state": {"method": "r²SCAN+rVV10", "program": "our DFT code", "energy_above_hull_meV_per_atom": 0, "magnetic_order": "antiferromagnetic"}, "run_times": {"this_property": ["Our DFT code, r²SCAN+rVV10 single point with density of states (8 atoms, 144 k-points, 1,008-point k-mesh for the density of states, spin-polarised): 1.9 min on 16 vCPUs (Intel Xeon)."]}}